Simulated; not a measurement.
{"formula": "Zr2Au3Zn5", "space_group": "Cmc2_1", "property": "Mössbauer parameters", "of": {"nucleus": "197Au"}, "method": {"name": "r²SCAN", "program": "dft", "known_error": "Those of linear gold(I) were 11 to 38% too small, and those of square-planar gold(III) up to 1.9 mm/s off, most of all where the measured one is near zero. These runs use the DFT code's usual PAW data, as the ground state did."}, "notes": ["The hyperfine field rests on the calculated magnetic order, leaves out its orbital and dipolar parts, which can be as large, and isn't given as a value. It has hardly been tested at this nucleus, and may be several times off.", "Spin–orbit coupling is left out, which can move the gradients at and beside Au. In our tests it moved some heavy elements' by next to nothing, and Bi's in Bi₂Se₃ by over half.", "The gradients are those of the magnetic state, whose order, uneven filling of the orbitals or slight distortion can give a site a gradient or an asymmetry that the structure's symmetry forbids.", "The line was fitted to shifts from −1.47 to +2.45 mm/s, so one outside that range may be further off."], "caution": "The crystal's structure or ground state is in some doubt; see the notes after the results.", "structure": {"cell": {"a": 4.327, "b": 24.676, "c": 6.405}, "sites": [["Zr", "4a", 0, 0.0096, 0.0094], ["Zr", "4a", 0, 0.3266, 0], ["Au", "4a", 0, 0.105, 0.2888], ["Au", "4a", 0, 0.2721, 0.4875], ["Au", "4a", 0, 0.4481, 0.2216], ["Zn", "4a", 0, 0.1072, 0.7042], ["Zn", "4a", 0, 0.2047, 0.1914], ["Zn", "4a", 0, 0.2052, 0.7869], ["Zn", "4a", 0, 0.3755, 0.5173], ["Zn", "4a", 0, 0.4494, 0.8043]], "relaxed_in": "r²SCAN", "starting_structure": "a calculated one from the Alexandria database"}, "values": {"sites": {"Au1": {"isomer_shift_mm_per_s": null, "quadrupole_splitting_mm_per_s": 3.13, "Vzz_1e21_V_per_m2": 28.6, "asymmetry": 0.45, "Vzz_axis": "towards a neighbouring Zn", "contact_hyperfine_field_T": null}, "Au2": {"isomer_shift_mm_per_s": null, "quadrupole_splitting_mm_per_s": 0.89, "Vzz_1e21_V_per_m2": 8.29, "asymmetry": 0.24, "Vzz_axis": "at 34° to its shortest bond (to Zn)", "contact_hyperfine_field_T": null}, "Au3": {"isomer_shift_mm_per_s": null, "quadrupole_splitting_mm_per_s": 2.17, "Vzz_1e21_V_per_m2": 19.8, "asymmetry": 0.47, "Vzz_axis": "along c (towards a neighbouring Zn)", "contact_hyperfine_field_T": null}}}, "ground_state": {"method": "r²SCAN", "program": "dft", "energy_above_hull_meV_per_atom": 28, "magnetic_order": "ferromagnetic", "kind_of_order_is_decided_in_this_method": false}, "notes_on_the_results": {"notes": ["The parameters are for atoms at rest. Velocities are for the γ ray of 77.3 keV. The splitting has the sign of eQVzz, for the ground level's tabulated quadrupole moment Q of +547 mb (Stone, IAEA, INDC(NDS)-0833, 2021). A site's number counts its element's sites in the structure's order.", "At Au1 the isomer shift comes out as +4.39 mm/s.", "At Au1 the calculation gives a contact hyperfine field of −6.0 T, counted as positive along the crystal's net spin moment.", "At Au2 the isomer shift comes out as +3.96 mm/s.", "At Au2 the calculation gives a contact hyperfine field of −0.1 T, counted as positive along the crystal's net spin moment.", "At Au3 the isomer shift comes out as +4.54 mm/s.", "At Au3 the calculation gives a contact hyperfine field of −13.7 T, counted as positive along the crystal's net spin moment.", "By Löwdin's projections in the DFT code, Au1's d orbitals hold 9.67 electrons, and dxy + dx²−y² − (dxz + dyz)/2 − dz² is −0.05, with z along the axis of Vzz; Au2's d orbitals hold 9.72 electrons, and dxy + dx²−y² − (dxz + dyz)/2 − dz² is −0.01, with z along the axis of Vzz; Au3's d orbitals hold 9.63 electrons, and dxy + dx²−y² − (dxz + dyz)/2 − dz² is −0.02, with z along the axis of Vzz. These counts move charge from anions to cations, so they compare only between sites with like neighbours, and to about 0.03 electron. A positive imbalance makes Vzz more positive, but uneven p orbitals, which aren't counted, often outweigh it.", "The isomer shift is against a source in Pt, from the density at the nucleus by a straight line that is fitted to the measured shifts of 12 sites. It misses those by nearly a fifth of their range, so the shift isn't given as a value.", "The remaining notes are on the crystal's structure and ground state.", "The magnetic order is undecided, since the lowest states are too close to rank with confidence. DFT often gives a metal weak moments that the real one lacks, so this one's may not be real."]}, "run_times": {"this_property": ["r²SCAN single point with electric field gradients (20 atoms, 560 k-points, spin-polarised): 8.2 min on 16 vCPUs (Intel Xeon).", "r²SCAN single point with electric field gradients on a coarser k-mesh as a check (20 atoms, 336 k-points, spin-polarised): 1.8 min on 16 vCPUs (Intel Xeon).", "r²SCAN single point (20 atoms, 336 k-points, spin-polarised): 3.8 min on 16 vCPUs (Intel Xeon).", "Together these used 3.7 vCPU-hours."]}}